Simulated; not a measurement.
{"formula": "Th2Np2N7", "space_group": "Fd-3m", "property": "refractive index and optical absorption", "method": {"name": "r²SCAN by independent particles, moved to HSE06's gap, without excitons, local fields, phonons or spin–orbit coupling", "program": "dft", "known_error": "We have no test on magnets, and in our tests on 54 other crystals with direct gaps over 1.2 eV, it missed the refractive index measured below the gap by 3% on average."}, "notes": ["Spin–orbit coupling, which is left out, splits a partly filled f shell, and may change the gap and this spectrum markedly.", "The onsets share the error of HSE06's gap. We have no test on such magnets, and in our tests on four magnetic dioxides of actinides HSE06 missed the measured gap by 0.3 eV on average.", "The remaining notes are on the crystal's structure and ground state.", "A partly filled 5f shell has several states in r²SCAN, and a calculation can end in one that is up to 0.1 eV per atom above the lowest, with another gap and another ranking of the magnetic orders.", "The ground state's moments on neptunium are the spins alone, without the orbital moments that spin–orbit coupling brings. The real moments on neptunium, and their order, may be quite different, or they may vanish.", "r²SCAN puts the filled 5f levels of neptunium too high and the empty ones too low, so the real gap may be much wider than r²SCAN's.", "The ground state's two gaps alone don't show whether spin–orbit coupling has inverted the bands.", "With spin–orbit coupling a gap in r²SCAN is usually too narrow, unless the bands are inverted, so it needn't be nearer the real one than the gap without.", "r²SCAN can choose the wrong magnetic order, or give one to a crystal that really has none."], "caution": "Some of these results are doubtful; see the notes after them.", "structure": {"origin_choice": 2, "cell": {"a": 10.858}, "sites": [["Th", "16c", 0, 0, 0], ["Np", "16d", 0.5, 0.5, 0.5], ["N", "8a", 0.125, 0.125, 0.125], ["N", "48f", 0.4155, 0.125, 0.125]], "relaxed_in": "r²SCAN", "starting_structure": "a calculated one from the Alexandria database"}, "values": {"refractive_index_at_long_wavelengths": 3.09, "electronic_permittivity": 9.53, "refractive_index_at_589_nm": 3.46, "abbe_number": null, "onset_of_direct_absorption_at_1_per_μm_eV": 1.95, "onset_above_band_gap_eV": 0.47, "onset_of_direct_absorption_at_10_per_μm_eV": 2.49, "direct_absorption_at_589_nm_per_μm": 5.9, "efficiency_of_an_ideal_solar_cell_0.5_μm_thick_by_direct_absorption_percent": 16.8}, "ground_state": {"method": "r²SCAN", "program": "dft", "energy_above_hull_meV_per_atom": 0, "magnetic_order": "ferromagnetic"}, "notes_on_the_results": {"notes": ["Every transition is moved up by 1.21 eV, which makes the least direct gap 1.80 eV, as in HSE06. The band gap in HSE06 is 1.49 eV, and without a phonon or the flip of a spin nothing is absorbed between the two.", "The transition across r²SCAN's least direct gap, at X, is weak: its Kane energy 2|p|²/m is 0.01 eV, as a mean over polarisations. That is summed over the 2 transitions within about 0.03 eV of the lowest. The first transition at that point whose mean Kane energy is 1 eV or more lies 2.30 eV higher.", "The polarisations' onsets lie close together: their spread, from where one reaches 1 per μm to where all do, is 0.06 eV.", "Up to 9 eV, the mean ε₂, smoothed by 0.1 eV, has peaks of 1.3 at 2.1 eV, 10 at 3.3 eV and 11 at 6.3 eV.", "Light of 589 nm lies above the direct gap, so the index there is the real part of a complex one, which we haven't tested and which can change fast with the wavelength. The mean index rises by 0.5531 from 656 to 486 nm, for an Abbe number of 4.4, which doesn't count, since the crystal absorbs at or near those wavelengths.", "Sunlight (AM1.5G) offers 29.4 mA/cm² above the band gap of 1.49 eV, of which a film 500 nm thick on a mirror, with no reflection at its front, absorbs 15.6 by direct transitions. With only the radiative loss of a perfect absorber with that gap, a film's efficiency would be 16.8%. That is as uncertain as the absorption near the edge.", "The shift exceeds the gap that it corrects, so the strength of the absorption near the edge is uncertain. Where that absorption is strong, the index is uncertain too, even at long wavelengths. In a magnet one shift for all transitions is crude, and those within an ion's own shell, which colour many such crystals, are missing. Its magnetic order, with its orbitals, has less symmetry than the given structure, and so adds to any difference between polarisations. Domains, or warmth, would average that part out. With Np, spin–orbit coupling could lower the edge by anything from almost nothing to about 1.2 eV, and no value from this spectrum is corrected for that. If p, d or f levels of Np form a band edge, spin–orbit coupling mixes them, which can brighten a weak or forbidden transition, though not one that parity forbids. r²SCAN misplaces the f levels of Np, so the transitions from or to them are unreliable.", "The order of its spins splits polarisations that the given structure makes alike, so the spread of the onsets is unsure, and the birefringence may owe something to that order.", "The remaining notes are on the crystal's structure and ground state.", "In its magnetic order, a distortion strains the crystal by up to 0.5% and shifts atoms by up to 0.04 Å, which is averaged out in the structure that is given."]}, "run_times": {"this_property": ["HSE06 single point with band energies, 2 runs (22 atoms, 3×3×3 k-mesh, bands at 6 k-points, spin-polarised): 7.0 to 8.8 min each on 16 vCPUs (Intel Xeon).", "PBEsol+U single point, 7 runs (22 atoms, 2×2×2 k-mesh, spin-polarised): 16 to 33 s each on 4 vCPUs, summing to 2.9 min.", "PBEsol+U search for the lowest filling of the orbitals (22 atoms, 2×2×2 k-mesh, spin-polarised, light settings): 99 s on 4 vCPUs (Intel Xeon).", "r²SCAN single point with independent-particle optics, 2 runs (22 atoms, 128 k-points, spin-polarised): 33 s (1 k-point for the optics, 125 empty bands) and 24 min (164 empty bands, k·p interpolation between the k-points) on 16 vCPUs.", "Together these used 11 vCPU-hours."]}}